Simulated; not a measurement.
{"formula": "CsU2O6", "space_group": "Imma", "property": "effective masses", "method": {"name": "r²SCAN+U without spin–orbit coupling or phonons, as the bare bands' conductivity masses, averaged over each edge's carriers at 300 K", "program": "The DFT code and BoltzTraP2 26.3.1"}, "notes": ["A carrier's mass is the harmonic mean over directions.", "The distance to the next band is the least at one k-point, among the states within 0.1 eV of the edge.", "The moments are held in their order, which a real crystal may have lost at 300 K. Another order, even of nearly the same energy, can halve or double a heavy mass.", "Values are capped at 50 mₑ. A heavier mass is only rough, and the interpolation's noise can make it far too light.", "These masses can depend strongly on the U, and with the same U two codes differed by a quarter in one of our tests. Real carriers in such a crystal may hop as small polarons, which are left out.", "In reality an actinide's 5f bands are much changed by spin–orbit coupling and by correlation, which are left out, so the figures for any edge that is made of them are only a rough guide.", "Coordinates of k are in the reciprocal axes of the conventional cell.", "The remaining notes are on the crystal's structure and ground state.", "The ground state's moments on uranium are the spins alone, without the orbital moments that spin–orbit coupling brings. The real moments on uranium, and their order, may be quite different, or they may vanish.", "In our tests on UO₂, CeO₂ and CeF₃, the gap in r²SCAN+U was about 1 to 3 eV too narrow (against the measured gaps in Chen and Kaltsoyannis, J. Phys. Chem. C 126, 11426, 2022; Lukens et al., Chemical Science, 2023; and Itoh et al., Journal of Luminescence, 2009).", "With spin–orbit coupling a gap in r²SCAN+U is usually too narrow, so it needn't be nearer the real one than the gap without.", "r²SCAN+U can choose the wrong magnetic order, or give one to a crystal that really has none.", "With a U, an order of the f orbitals can distort a crystal far more than it really does."], "caution": "Some of these results are doubtful; see the notes after them.", "structure": {"cell": {"a": 7.88, "b": 7.985, "c": 11.211}, "sites": [["Cs", "4e", 0, 0.25, 0.6226], ["U", "4a", 0, 0, 0], ["U", "4c", 0.25, 0.25, 0.25], ["O", "4e", 0, 0.25, 0.318], ["O", "4e", 0, 0.25, 0.9383], ["O", "16j", 0.1863, 0.0556, 0.1228]], "relaxed_in": "r²SCAN+U (U = 1 eV on uranium)", "starting_structure": "a calculated one from the Materials Project"}, "values": {"electron_mass_mₑ": 32, "electron_masses_by_direction_mₑ": {"along b": 11, "along c": "over 50", "along a": "over 50"}, "electron_density_of_states_mass_mₑ": 23, "effective_density_of_conduction_states_at_300_K_per_cm3": 2.8e+21, "conduction_bottom_at": "Γ", "distance_to_the_next_conduction_band_of_its_spin_eV": 0.0, "hole_mass_mₑ": "over 50", "hole_masses_by_direction_mₑ": {"along c": "over 50", "along a": "over 50", "along b": "over 50"}, "hole_density_of_states_mass_mₑ": 33, "effective_density_of_valence_states_at_300_K_per_cm3": 4.7e+21, "valence_top_at": "zone-boundary point k = (0.5, 0, 0.5)", "distance_to_the_next_valence_band_of_its_spin_eV": 1.11}, "ground_state": {"method": "r²SCAN+U", "program": "dft", "energy_above_hull_meV_per_atom": 0, "magnetic_order": "antiferromagnetic"}, "notes_on_the_results": {"notes": ["The conduction band comes within 0.02 eV of its bottom at the zone-boundary point k = (0.5, 0, 0.5) too.", "Electrons, whose edge lies at Γ: 10.9 mₑ along b, 1300 along c and 2000 along a, with a harmonic mean of 32.3. Their band comes within 0.02 eV of that edge at the zone-boundary point k = (0.5, 0, 0.5), where the gap counts as direct. Their density-of-states mass, with all bands and valleys, is 23.3 mₑ. At the edge's own wavevector, the next band of its spin lies 0.12 eV higher. Among the states within 0.1 eV of the edge, that vertical distance falls to zero.", "Holes, whose edge lies at the zone-boundary point k = (0.5, 0, 0.5): 2000 mₑ along c, 2500 along a and 3600 along b, with a harmonic mean of 2500. Their density-of-states mass, with all bands and valleys, is 32.9 mₑ. At the edge's own wavevector, the next band of its spin lies 1.11 eV lower. Among the states within 0.1 eV of the edge, that vertical distance is no smaller.", "HSE06 puts the valence top at Γ, so the holes' masses may differ from these.", "The gap of these bands, 1.46 eV, is well under HSE06's, 2.88, so their edges may be other states than the real ones, or have other shapes.", "The remaining notes are on the crystal's structure and ground state.", "The crystal's relaxation began in space group Fd-3m with 18 atoms in the primitive cell, and didn't keep that symmetry."], "on_the_method": {"known_error": "We have no test on magnets or on bands as narrow as its electrons' and holes', whose masses depend strongly on the functional and the U, and whose real carriers often hop as small polarons."}}, "run_times": {"this_property": ["r²SCAN+U single point with band energies, 4 runs (18 atoms, 5×5×5 k-mesh, spin-polarised): from 55 s (bands at 46 k-points) to 1.9 min (bands at 320 k-points) on 16 vCPUs (AMD EPYC), summing to 5.4 min.", "BoltzTraP2, band interpolation and Boltzmann transport (18 atoms, 12 bands, 156 irreducible k-points): 5 s on 4 vCPUs (AMD EPYC).", "Together these used 87 vCPU-minutes."]}}